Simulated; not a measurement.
{"formula": "Hf3Mn2Zn", "space_group": "P4/mmm", "property": "magnetic moments under pressure", "method": {"name": "r²SCAN, from cells of slightly less and more volume with the shape and atoms relaxed, at 0 K", "program": "dft", "known_error": "In our tests of r²SCAN on three strongly magnetic metals, the net moment's fall with pressure was within 12% of the measured one in two of them, but three times too small in YFe₂, and in 29 crystals whose d ln m/d ln V was 1 or more, another meta-GGA found no magnetic order in half, and typically differed by a factor of two in the rest."}, "notes": ["r²SCAN can give V, Cr or Mn moments that are too large, or that the real metal lacks, and may then make it far too soft. In one test, on ten metals in which a third or more of the atoms were of those elements and had at least 1 μB, three bulk moduli were 24 to 43% below the measured ones, and the rest within 18%.", "The values leave out spin–orbit coupling.", "The remaining notes are on the crystal's structure and ground state.", "r²SCAN can give a metal moments that are too large, or that the real one lacks, and can choose the wrong order.", "r²SCAN's large moments on Mn made several metals' volumes over 5% too large in our tests."], "caution": "Some of these results are doubtful; see the notes after them.", "values": {"log_moment_slope_with_log_volume": 1.71, "hydrostatic_bulk_modulus_GPa": 92.0}, "structure": {"cell": {"a": 3.289, "c": 9.779}, "sites": [["Hf", "1a", 0, 0, 0], ["Hf", "2g", 0, 0, 0.3292], ["Mn", "2h", 0.5, 0.5, 0.1656], ["Zn", "1d", 0.5, 0.5, 0.5]], "relaxed_in": "r²SCAN", "starting_structure": "a calculated one from the Alexandria database"}, "ground_state": {"method": "r²SCAN", "program": "dft", "energy_above_hull_meV_per_atom": 104, "magnetic_order": "ferrimagnetic", "kind_of_order_is_decided_in_this_method": false}, "notes_on_the_results": {"notes": ["With 2% less and more volume (steps of 0.02 in ln V), and the shape and atoms relaxed, in the same magnetic order, the pressure changes by +1.89 and −1.79 GPa, which is a bulk modulus of 92.0 GPa. Each 1% of volume changes a by 0.31% and c by 0.39%.", "The integral of the spin density's size, which is 1.44 μB per atom, changes by −3.62% when squeezed and by +3.23% when stretched, so d ln m/d ln V is 1.71. The net moment changes by −0.200 and +0.187 μB per formula unit.", "Its elastic constants didn't settle whether the structure is mechanically stable, and these results are for it with its symmetry kept.", "The remaining notes are on the crystal's structure and ground state.", "The magnetic order is undecided, since the lowest states are too close to rank with confidence."]}, "run_times": {"this_property": ["r²SCAN relaxation in a fixed cell, 7 runs (6 atoms, 864 k-points, spin-polarised): from 12 s (2 steps) to 23 s (4 steps) on 16 vCPUs (AMD EPYC), summing to 2.0 min."]}}